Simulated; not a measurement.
{"material": "amorphous Zr₀.₇Ta₀.₃O₂.₁₅ on GaN", "family": "amorphous insulators on GaN and silicon carbide", "design": {"channel": "GaN", "host": "Zr", "guest": "Ta", "share": 0.3, "nitrogen": 0}, "what": "one periodic stack of amorphous Zr₀.₇Ta₀.₃O₂.₁₅ and GaN(0001), with two interfaces", "formula": "Ga120Ta10Zr23H18N120O80", "method": "Quenched from the melt with the learned potential PET-MAD, and partly relaxed in r²SCAN with the channel's inner planes held. The barriers use this stack's line-up, HSE06 edges for the channel, and dielectric-dependent PBE0 edges for the vibrating glass. The channel is two mirrored halves, whose backs are capped with hydrogen and face each other across a gap.", "check_against_measurements": {"summary": "Barriers for holes were compared with 18 photoemission values from three groups, mostly of simple oxides on GaN. A change of insulator within one group's values was 0.63 eV off, against 1.03 eV for predicting no change, but among the metal oxides alone it was hardly better than predicting no change. Barriers for electrons failed the same check (1.6 eV off, no better than no change), and oxynitrides, the interface's own dipole and the other properties are unchecked.", "properties": {"barrier for holes": {"bar": "missed, with an error in a change of 0.63 eV, where 0.5 was allowed and predicting no change gives 1.03", "least_change_taken_as_resolved": "0.65 eV"}}, "failed": {"barrier for electrons": "an error in a change of 1.63 eV, against a bar of 0.50 and 1.60 for predicting no change"}}, "known_limit": "Against 12 measured cases on GaN and SiC, ten of this method's conduction edges were within about 0.8 eV, as often high as low. MgO's was about 3 eV too low, and that of an oxide of Al and Ti 1.5 eV too high. So a change in the barrier for electrons between insulators was no better than predicting none.", "caveats": ["By our own rule, a cell is partly crystallised if its cations' strongest Bragg peak is over half a perfect crystal's. Glassy ones have 0.15 to 0.4 of it, and some lie between.", "The hybrid's gaps of these glasses can miss those of real films by about 2 eV either way. Silica's is 9.9 eV against a measured 8.9 (Afanas'ev and Stesmans, 2000), and MgO's barriers on GaN are 2.3 eV for holes and 0.1 for electrons, against a measured 1.2 and 2.8 (Supardan and colleagues, 2019)."], "against_photoemission": "This very pair wasn't compared. In the check's ZrO₂ on GaN, the insulator's conduction edge over the channel's valence edge is 0.32 eV below one group's measured value, and the barrier for holes is 0.75 eV above one group's measured value. This design may miss by another amount.", "quench_ps": 13.8, "partly_crystallised": false, "strongest_bragg_peak_of_the_cations": 0.243, "barriers_ev": {"electrons": 1.613, "holes": 0.853}, "r2scan_gap_at_one_k_point_ev": 2.291, "largest_force_left_ev_angstrom": 0.087, "structure_from_learned_potential": {"lattice_angstrom": [[9.567, 5.524, 0.0], [-9.567, 5.524, 0.0], [0.0, 0.0, 45.292]], "sites_fractional": [["Ga", 0.0023, 0.495, 0.6213], ["Ga", 0.1714, 0.8316, 0.6216], ["Ga", 0.0071, 0.9979, 0.619], ["Ga", 0.1688, 0.3318, 0.6202], ["Ga", 0.3348, 0.6649, 0.621], ["Ga", 0.3382, 0.1695, 0.6173], ["Ga", 0.5, 0.498, 0.617], ["Ga", 0.6686, 0.8309, 0.6202], ["Ga", 0.5026, 0.9972, 0.6202], ["Ga", 0.667, 0.3275, 0.6178], ["Ga", 0.8343, 0.662, 0.6211], ["Ga", 0.841, 0.163, 0.6189], ["N", 0.1682, 0.6647, 0.6068], ["N", 0.3363, 0.999, 0.6058], ["N", 0.1693, 0.1668, 0.6047], ["N", 0.3333, 0.4993, 0.6053], ["N", 0.5015, 0.8303, 0.6057], ["N", 0.5044, 0.3342, 0.6037], ["N", 0.67, 0.6651, 0.6056], ["N", 0.8371, 0.9947, 0.6057], ["N", 0.6721, 0.1627, 0.6053], ["N", 0.8357, 0.4963, 0.6064], ["N", 0.0029, 0.8278, 0.6064], ["N", 0.0024, 0.3309, 0.605], ["Ga", 0.1669, 0.6664, 0.5632], ["Ga", 0.3336, 0.9992, 0.5625], ["Ga", 0.1667, 0.1672, 0.562], ["Ga", 0.3326, 0.5001, 0.5623], ["Ga", 0.5, 0.8326, 0.5627], ["Ga", 0.5006, 0.3335, 0.5612], ["Ga", 0.6679, 0.667, 0.5624], ["Ga", 0.8336, 0.9991, 0.5624], ["Ga", 0.6673, 0.1657, 0.5622], ["Ga", 0.8343, 0.4999, 0.5628], ["Ga", 0.0005, 0.8322, 0.5629], ["Ga", 0.0003, 0.3334, 0.5623], ["N", 0.0, 0.5, 0.548], ["N", 0.1667, 0.8333, 0.548], ["N", 0.0, 0.0, 0.548], ["N", 0.1667, 0.3333, 0.548], ["N", 0.3333, 0.6667, 0.548], ["N", 0.3333, 0.1667, 0.548], ["N", 0.5, 0.5, 0.548], ["N", 0.6667, 0.8333, 0.548], ["N", 0.5, 0.0, 0.548], ["N", 0.6667, 0.3333, 0.548], ["N", 0.8333, 0.6667, 0.548], ["N", 0.8333, 0.1667, 0.548], ["Ga", 0.0, 0.5, 0.5048], ["Ga", 0.1667, 0.8333, 0.5048], ["Ga", 0.0, 0.0, 0.5048], ["Ga", 0.1667, 0.3333, 0.5048], ["Ga", 0.3333, 0.6667, 0.5048], ["Ga", 0.3333, 0.1667, 0.5048], ["Ga", 0.5, 0.5, 0.5048], ["Ga", 0.6667, 0.8333, 0.5048], ["Ga", 0.5, 0.0, 0.5048], ["Ga", 0.6667, 0.3333, 0.5048], ["Ga", 0.8333, 0.6667, 0.5048], ["Ga", 0.8333, 0.1667, 0.5048], ["N", 0.1667, 0.6667, 0.4907], ["N", 0.3333, 1.0, 0.4907], ["N", 0.1667, 0.1667, 0.4907], ["N", 0.3333, 0.5, 0.4907], ["N", 0.5, 0.8333, 0.4907], ["N", 0.5, 0.3333, 0.4907], ["N", 0.6667, 0.6667, 0.4907], ["N", 0.8333, 1.0, 0.4907], ["N", 0.6667, 0.1667, 0.4907], ["N", 0.8333, 0.5, 0.4907], ["N", 0.0, 0.8333, 0.4907], ["N", 1.0, 0.3333, 0.4907], ["Ga", 0.1667, 0.6667, 0.4475], ["Ga", 0.3333, 1.0, 0.4475], ["Ga", 0.1667, 0.1667, 0.4475], ["Ga", 0.3333, 0.5, 0.4475], ["Ga", 0.5, 0.8333, 0.4475], ["Ga", 0.5, 0.3333, 0.4475], ["Ga", 0.6667, 0.6667, 0.4475], ["Ga", 0.8333, 1.0, 0.4475], ["Ga", 0.6667, 0.1667, 0.4475], ["Ga", 0.8333, 0.5, 0.4475], ["Ga", 0.0, 0.8333, 0.4475], ["Ga", 1.0, 0.3333, 0.4475], ["N", 0.0, 0.5, 0.4333], ["N", 0.1667, 0.8333, 0.4333], ["N", 0.0, 0.0, 0.4333], ["N", 0.1667, 0.3333, 0.4333], ["N", 0.3333, 0.6667, 0.4333], ["N", 0.3333, 0.1667, 0.4333], ["N", 0.5, 0.5, 0.4333], ["N", 0.6667, 0.8333, 0.4333], ["N", 0.5, 0.0, 0.4333], ["N", 0.6667, 0.3333, 0.4333], ["N", 0.8333, 0.6667, 0.4333], ["N", 0.8333, 0.1667, 0.4333], ["Ga", 0.0, 0.5, 0.3901], ["Ga", 0.1667, 0.8333, 0.3901], ["Ga", 0.0, 0.0, 0.3901], ["Ga", 0.1667, 0.3333, 0.3901], ["Ga", 0.3333, 0.6667, 0.3901], ["Ga", 0.3333, 0.1667, 0.3901], ["Ga", 0.5, 0.5, 0.3901], ["Ga", 0.6667, 0.8333, 0.3901], ["Ga", 0.5, 0.0, 0.3901], ["Ga", 0.6667, 0.3333, 0.3901], ["Ga", 0.8333, 0.6667, 0.3901], ["Ga", 0.8333, 0.1667, 0.3901], ["N", 0.1667, 0.6667, 0.376], ["N", 0.3333, 1.0, 0.376], ["N", 0.1667, 0.1667, 0.376], ["N", 0.3333, 0.5, 0.376], ["N", 0.5, 0.8333, 0.376], ["N", 0.5, 0.3333, 0.376], ["N", 0.6667, 0.6667, 0.376], ["N", 0.8333, 1.0, 0.376], ["N", 0.6667, 0.1667, 0.376], ["N", 0.8333, 0.5, 0.376], ["N", 0.0, 0.8333, 0.376], ["N", 1.0, 0.3333, 0.376], ["H", 0.3333, 1.0, 0.3535], ["H", 0.1667, 0.1667, 0.3535], ["H", 0.3333, 0.5, 0.3535], ["H", 0.5, 0.8333, 0.3535], ["H", 0.6667, 0.6667, 0.3535], ["H", 0.6667, 0.1667, 0.3535], ["H", 0.8333, 0.5, 0.3535], ["H", 0.0, 0.8333, 0.3535], ["H", 1.0, 0.3333, 0.3535], ["Ga", 0.0043, 0.5102, 0.0006], ["Ga", 0.1688, 0.8386, 0.9998], ["Ga", 0.9994, 0.0065, 0.0064], ["Ga", 0.1623, 0.3389, 0.9992], ["Ga", 0.3362, 0.6726, 0.0015], ["Ga", 0.3281, 0.1721, 0.9988], ["Ga", 0.5029, 0.5049, 0.9987], ["Ga", 0.6669, 0.8401, 0.9975], ["Ga", 0.5, 0.0084, 0.9983], ["Ga", 0.6629, 0.3365, 0.0025], ["Ga", 0.8351, 0.6747, 0.0027], ["Ga", 0.8324, 0.1773, 0.9969], ["N", 0.1697, 0.6739, 0.0153], ["N", 0.3326, 0.0073, 0.0131], ["N", 0.1638, 0.1737, 0.0153], ["N", 0.334, 0.5023, 0.0129], ["N", 0.5029, 0.8422, 0.0133], ["N", 0.4944, 0.3356, 0.0144], ["N", 0.6666, 0.6753, 0.0141], ["N", 0.833, 0.0095, 0.0126], ["N", 0.668, 0.1711, 0.0142], ["N", 0.8345, 0.5054, 0.0146], ["N", 0.0035, 0.8412, 0.0146], ["N", 0.9966, 0.3387, 0.0138], ["Ga", 0.1671, 0.6673, 0.0578], ["Ga", 0.3339, 0.0013, 0.0566], ["Ga", 0.1681, 0.169, 0.0582], ["Ga", 0.3337, 0.4999, 0.0567], ["Ga", 0.5009, 0.8352, 0.0567], ["Ga", 0.4987, 0.3335, 0.0573], ["Ga", 0.6657, 0.6678, 0.0571], ["Ga", 0.8314, 0.0014, 0.0572], ["Ga", 0.6671, 0.1666, 0.0571], ["Ga", 0.834, 0.5001, 0.0577], ["Ga", 0.0012, 0.8335, 0.0583], ["Ga", 0.9991, 0.3334, 0.0568], ["N", 0.0, 0.5, 0.0715], ["N", 0.1667, 0.8333, 0.0715], ["N", 0.0, 0.0, 0.0715], ["N", 0.1667, 0.3333, 0.0715], ["N", 0.3333, 0.6667, 0.0715], ["N", 0.3333, 0.1667, 0.0715], ["N", 0.5, 0.5, 0.0715], ["N", 0.6667, 0.8333, 0.0715], ["N", 0.5, 0.0, 0.0715], ["N", 0.6667, 0.3333, 0.0715], ["N", 0.8333, 0.6667, 0.0715], ["N", 0.8333, 0.1667, 0.0715], ["Ga", 0.0, 0.5, 0.1147], ["Ga", 0.1667, 0.8333, 0.1147], ["Ga", 0.0, 0.0, 0.1147], ["Ga", 0.1667, 0.3333, 0.1147], ["Ga", 0.3333, 0.6667, 0.1147], ["Ga", 0.3333, 0.1667, 0.1147], ["Ga", 0.5, 0.5, 0.1147], ["Ga", 0.6667, 0.8333, 0.1147], ["Ga", 0.5, 0.0, 0.1147], ["Ga", 0.6667, 0.3333, 0.1147], ["Ga", 0.8333, 0.6667, 0.1147], ["Ga", 0.8333, 0.1667, 0.1147], ["N", 0.1667, 0.6667, 0.1288], ["N", 0.3333, 1.0, 0.1288], ["N", 0.1667, 0.1667, 0.1288], ["N", 0.3333, 0.5, 0.1288], ["N", 0.5, 0.8333, 0.1288], ["N", 0.5, 0.3333, 0.1288], ["N", 0.6667, 0.6667, 0.1288], ["N", 0.8333, 1.0, 0.1288], ["N", 0.6667, 0.1667, 0.1288], ["N", 0.8333, 0.5, 0.1288], ["N", 0.0, 0.8333, 0.1288], ["N", 1.0, 0.3333, 0.1288], ["Ga", 0.1667, 0.6667, 0.172], ["Ga", 0.3333, 1.0, 0.172], ["Ga", 0.1667, 0.1667, 0.172], ["Ga", 0.3333, 0.5, 0.172], ["Ga", 0.5, 0.8333, 0.172], ["Ga", 0.5, 0.3333, 0.172], ["Ga", 0.6667, 0.6667, 0.172], ["Ga", 0.8333, 1.0, 0.172], ["Ga", 0.6667, 0.1667, 0.172], ["Ga", 0.8333, 0.5, 0.172], ["Ga", 0.0, 0.8333, 0.172], ["Ga", 1.0, 0.3333, 0.172], ["N", 0.0, 0.5, 0.1862], ["N", 0.1667, 0.8333, 0.1862], ["N", 0.0, 0.0, 0.1862], ["N", 0.1667, 0.3333, 0.1862], ["N", 0.3333, 0.6667, 0.1862], ["N", 0.3333, 0.1667, 0.1862], ["N", 0.5, 0.5, 0.1862], ["N", 0.6667, 0.8333, 0.1862], ["N", 0.5, 0.0, 0.1862], ["N", 0.6667, 0.3333, 0.1862], ["N", 0.8333, 0.6667, 0.1862], ["N", 0.8333, 0.1667, 0.1862], ["Ga", 0.0, 0.5, 0.2294], ["Ga", 0.1667, 0.8333, 0.2294], ["Ga", 0.0, 0.0, 0.2294], ["Ga", 0.1667, 0.3333, 0.2294], ["Ga", 0.3333, 0.6667, 0.2294], ["Ga", 0.3333, 0.1667, 0.2294], ["Ga", 0.5, 0.5, 0.2294], ["Ga", 0.6667, 0.8333, 0.2294], ["Ga", 0.5, 0.0, 0.2294], ["Ga", 0.6667, 0.3333, 0.2294], ["Ga", 0.8333, 0.6667, 0.2294], ["Ga", 0.8333, 0.1667, 0.2294], ["N", 0.1667, 0.6667, 0.2435], ["N", 0.3333, 1.0, 0.2435], ["N", 0.1667, 0.1667, 0.2435], ["N", 0.3333, 0.5, 0.2435], ["N", 0.5, 0.8333, 0.2435], ["N", 0.5, 0.3333, 0.2435], ["N", 0.6667, 0.6667, 0.2435], ["N", 0.8333, 1.0, 0.2435], ["N", 0.6667, 0.1667, 0.2435], ["N", 0.8333, 0.5, 0.2435], ["N", 0.0, 0.8333, 0.2435], ["N", 1.0, 0.3333, 0.2435], ["H", 0.3333, 1.0, 0.266], ["H", 0.1667, 0.1667, 0.266], ["H", 0.3333, 0.5, 0.266], ["H", 0.5, 0.8333, 0.266], ["H", 0.6667, 0.6667, 0.266], ["H", 0.6667, 0.1667, 0.266], ["H", 0.8333, 0.5, 0.266], ["H", 0.0, 0.8333, 0.266], ["H", 1.0, 0.3333, 0.266], ["O", 0.1392, 0.5575, 0.907], ["O", 0.0993, 0.3043, 0.9057], ["O", 0.0135, 0.4781, 0.6613], ["O", 0.63, 0.7991, 0.8955], ["O", 0.5751, 0.5401, 0.7093], ["O", 0.3769, 0.7008, 0.7909], ["O", 0.1663, 0.8183, 0.9595], ["Zr", 0.2521, 0.7368, 0.6994], ["O", 0.9499, 0.4681, 0.7575], ["O", 0.3954, 0.4407, 0.8905], ["O", 0.3985, 0.648, 0.8683], ["O", 0.8496, 0.9906, 0.7654], ["Zr", 0.7797, 0.454, 0.8757], ["O", 0.4499, 0.3842, 0.7956], ["O", 0.081, 0.0128, 0.7147], ["O", 0.0104, 0.1954, 0.7111], ["O", 0.6691, 0.8193, 0.6612], ["O", 0.3483, 0.6702, 0.6623], ["O", 0.4883, 0.4865, 0.6585], ["Zr", 0.5685, 0.5006, 0.7582], ["O", 0.0452, 0.5318, 0.9604], ["Zr", 0.5718, 0.6121, 0.8733], ["Zr", 0.0256, 0.1178, 0.8414], ["O", 0.5252, 0.0015, 0.6604], ["O", 0.3933, 0.5083, 0.7497], ["Zr", 0.9436, 0.3815, 0.802], ["Ta", 0.5272, 0.3599, 0.682], ["O", 0.559, 0.2547, 0.8988], ["O", 0.9602, 0.5754, 0.8051], ["Ta", 0.7376, 0.8335, 0.8035], ["Zr", 0.0508, 0.0347, 0.759], ["O", 0.1363, 0.4367, 0.783], ["Zr", 0.4172, 0.8969, 0.8065], ["O", 0.485, 0.9542, 0.7608], ["Zr", 0.6424, 0.1937, 0.932], ["O", 0.8383, 0.2907, 0.8937], ["Zr", 0.5152, 0.6758, 0.6856], ["O", 0.4122, 0.2234, 0.709], ["Ta", 0.7112, 0.5321, 0.9416], ["O", 0.8786, 0.0606, 0.8752], ["O", 0.0189, 0.6954, 0.7118], ["O", 0.8248, 0.4585, 0.9221], ["Zr", 0.6943, 0.0365, 0.7548], ["O", 0.9125, 0.9223, 0.8222], ["Zr", 0.0354, 0.688, 0.7653], ["O", 0.2334, 0.1521, 0.9003], ["Zr", 0.2179, 0.4596, 0.874], ["O", 0.1239, 0.321, 0.9592], ["O", 0.7115, 0.4284, 0.7021], ["Zr", 0.6845, 0.1321, 0.6837], ["O", 0.133, 0.1459, 0.7998], ["O", 0.7907, 0.3352, 0.8397], ["O", 0.9468, 0.6323, 0.8657], ["Ta", 0.7731, 0.3668, 0.7389], ["O", 0.1787, 0.5119, 0.7123], ["O", 0.8249, 0.2046, 0.9545], ["O", 0.8615, 0.3183, 0.7068], ["Zr", 0.7665, 0.9587, 0.9202], ["Zr", 0.9855, 0.3766, 0.9295], ["Ta", 0.33, 0.1977, 0.8012], ["O", 0.3099, 0.9453, 0.7138], ["O", 0.6242, 0.2884, 0.658], ["Zr", 0.2229, 0.0268, 0.6849], ["O", 0.1987, 0.8494, 0.6628], ["O", 0.5986, 0.4462, 0.858], ["O", 0.9729, 0.0308, 0.9363], ["O", 0.7234, 0.0027, 0.7105], ["Zr", 0.1064, 0.6799, 0.8381], ["O", 0.5484, 0.5164, 0.9593], ["O", 0.1979, 0.3007, 0.8502], ["O", 0.7087, 0.5984, 0.9034], ["Zr", 0.4324, 0.0975, 0.7461], ["O", 0.4243, 0.0899, 0.7945], ["O", 0.817, 0.804, 0.7092], ["O", 0.6547, 0.3477, 0.962], ["O", 0.211, 0.7035, 0.746], ["O", 0.3384, 0.8371, 0.9101], ["Ta", 0.2168, 0.7063, 0.938], ["O", 0.7804, 0.2326, 0.772], ["O", 0.4323, 0.7478, 0.7147], ["O", 0.2694, 0.1763, 0.9609], ["Ta", 0.2778, 0.5779, 0.7609], ["O", 0.5888, 0.322, 0.7566], ["Ta", 0.8339, 0.6463, 0.7031], ["O", 0.6227, 0.1592, 0.7249], ["O", 0.1951, 0.8005, 0.799], ["O", 0.6425, 0.0355, 0.9039], ["O", 0.5696, 0.0024, 0.8463], ["O", 0.8547, 0.1507, 0.6606], ["Zr", 0.4094, 0.2729, 0.8765], ["O", 0.3138, 0.8174, 0.848], ["O", 0.1046, 0.499, 0.8416], ["O", 0.6897, 0.8757, 0.958], ["Zr", 0.9035, 0.006, 0.6917], ["O", 0.3484, 0.1934, 0.6577], ["O", 0.6396, 0.724, 0.8355], ["Zr", 0.7659, 0.1537, 0.8594], ["O", 0.8266, 0.6428, 0.6617], ["O", 0.5149, 0.0535, 0.9591], ["Ta", 0.1487, 0.1861, 0.9328], ["O", 0.2739, 0.1332, 0.7594], ["O", 0.9148, 0.1974, 0.825], ["Ta", 0.0495, 0.3645, 0.6887], ["O", 0.6375, 0.9297, 0.7974], ["O", 0.0061, 0.8503, 0.7676], ["O", 0.1569, 0.3341, 0.6604], ["O", 0.3256, 0.1488, 0.8415], ["O", 0.7978, 0.5673, 0.7465], ["O", 0.6809, 0.6856, 0.7771], ["Zr", 0.4722, 0.8537, 0.8791], ["O", 0.8475, 0.6795, 0.9622], ["O", 0.0334, 0.9995, 0.6595], ["O", 0.3409, 0.6841, 0.9607]]}, "structure_after_r2scan": {"lattice_angstrom": [[9.567, 5.524, 0.0], [-9.567, 5.524, 0.0], [0.0, 0.0, 45.292]], "sites_fractional": [["Ga", 0.0012, 0.4934, 0.6214], ["Ga", 0.1686, 0.8288, 0.6212], ["Ga", 0.0044, 0.9954, 0.6189], ["Ga", 0.1667, 0.3293, 0.62], ["Ga", 0.3332, 0.6633, 0.6214], ["Ga", 0.3354, 0.167, 0.6172], ["Ga", 0.4978, 0.4956, 0.6172], ["Ga", 0.6666, 0.8284, 0.6205], ["Ga", 0.5001, 0.9948, 0.6198], ["Ga", 0.6646, 0.3252, 0.6179], ["Ga", 0.8317, 0.659, 0.6211], ["Ga", 0.8387, 0.1612, 0.6186], ["N", 0.167, 0.6627, 0.6068], ["N", 0.3339, 0.9969, 0.6057], ["N", 0.1669, 0.1643, 0.6046], ["N", 0.3315, 0.4976, 0.6054], ["N", 0.5, 0.8281, 0.6058], ["N", 0.5021, 0.332, 0.6037], ["N", 0.6679, 0.6627, 0.6057], ["N", 0.8349, 0.9926, 0.6057], ["N", 0.6699, 0.1609, 0.6052], ["N", 0.8341, 0.4939, 0.6065], ["N", 0.0001, 0.8251, 0.6063], ["N", 0.0009, 0.3293, 0.605], ["Ga", 0.1669, 0.6662, 0.5632], ["Ga", 0.3333, 0.999, 0.5625], ["Ga", 0.1663, 0.1669, 0.5619], ["Ga", 0.3324, 0.5, 0.5624], ["Ga", 0.4999, 0.8323, 0.5628], ["Ga", 0.5004, 0.3334, 0.5612], ["Ga", 0.6676, 0.6668, 0.5625], ["Ga", 0.8333, 0.9987, 0.5624], ["Ga", 0.6671, 0.1656, 0.5622], ["Ga", 0.8342, 0.4996, 0.5629], ["Ga", 0.0001, 0.8318, 0.5629], ["Ga", 0.0003, 0.3334, 0.5623], ["N", 0.0, 0.5, 0.548], ["N", 0.1667, 0.8333, 0.548], ["N", 0.0, 0.0, 0.548], ["N", 0.1667, 0.3333, 0.548], ["N", 0.3333, 0.6667, 0.548], ["N", 0.3333, 0.1667, 0.548], ["N", 0.5, 0.5, 0.548], ["N", 0.6667, 0.8333, 0.548], ["N", 0.5, 0.0, 0.548], ["N", 0.6667, 0.3333, 0.548], ["N", 0.8333, 0.6667, 0.548], ["N", 0.8333, 0.1667, 0.548], ["Ga", 0.0, 0.5, 0.5048], ["Ga", 0.1667, 0.8333, 0.5048], ["Ga", 0.0, 0.0, 0.5048], ["Ga", 0.1667, 0.3333, 0.5048], ["Ga", 0.3333, 0.6667, 0.5048], ["Ga", 0.3333, 0.1667, 0.5048], ["Ga", 0.5, 0.5, 0.5048], ["Ga", 0.6667, 0.8333, 0.5048], ["Ga", 0.5, 0.0, 0.5048], ["Ga", 0.6667, 0.3333, 0.5048], ["Ga", 0.8333, 0.6667, 0.5048], ["Ga", 0.8333, 0.1667, 0.5048], ["N", 0.1667, 0.6667, 0.4907], ["N", 0.3333, 1.0, 0.4907], ["N", 0.1667, 0.1667, 0.4907], ["N", 0.3333, 0.5, 0.4907], ["N", 0.5, 0.8333, 0.4907], ["N", 0.5, 0.3333, 0.4907], ["N", 0.6667, 0.6667, 0.4907], ["N", 0.8333, 1.0, 0.4907], ["N", 0.6667, 0.1667, 0.4907], ["N", 0.8333, 0.5, 0.4907], ["N", 0.0, 0.8333, 0.4907], ["N", 1.0, 0.3333, 0.4907], ["Ga", 0.1667, 0.6667, 0.4475], ["Ga", 0.3333, 1.0, 0.4475], ["Ga", 0.1667, 0.1667, 0.4475], ["Ga", 0.3333, 0.5, 0.4475], ["Ga", 0.5, 0.8333, 0.4475], ["Ga", 0.5, 0.3333, 0.4475], ["Ga", 0.6667, 0.6667, 0.4475], ["Ga", 0.8333, 1.0, 0.4475], ["Ga", 0.6667, 0.1667, 0.4475], ["Ga", 0.8333, 0.5, 0.4475], ["Ga", 0.0, 0.8333, 0.4475], ["Ga", 1.0, 0.3333, 0.4475], ["N", 0.0, 0.5, 0.4333], ["N", 0.1667, 0.8333, 0.4333], ["N", 0.0, 0.0, 0.4333], ["N", 0.1667, 0.3333, 0.4333], ["N", 0.3333, 0.6667, 0.4333], ["N", 0.3333, 0.1667, 0.4333], ["N", 0.5, 0.5, 0.4333], ["N", 0.6667, 0.8333, 0.4333], ["N", 0.5, 0.0, 0.4333], ["N", 0.6667, 0.3333, 0.4333], ["N", 0.8333, 0.6667, 0.4333], ["N", 0.8333, 0.1667, 0.4333], ["Ga", 0.0, 0.5, 0.3901], ["Ga", 0.1667, 0.8333, 0.3901], ["Ga", 0.0, 0.0, 0.3901], ["Ga", 0.1667, 0.3333, 0.3901], ["Ga", 0.3333, 0.6667, 0.3901], ["Ga", 0.3333, 0.1667, 0.3901], ["Ga", 0.5, 0.5, 0.3901], ["Ga", 0.6667, 0.8333, 0.3901], ["Ga", 0.5, 0.0, 0.3901], ["Ga", 0.6667, 0.3333, 0.3901], ["Ga", 0.8333, 0.6667, 0.3901], ["Ga", 0.8333, 0.1667, 0.3901], ["N", 0.1667, 0.6667, 0.376], ["N", 0.3333, 1.0, 0.376], ["N", 0.1667, 0.1667, 0.376], ["N", 0.3333, 0.5, 0.376], ["N", 0.5, 0.8333, 0.376], ["N", 0.5, 0.3333, 0.376], ["N", 0.6667, 0.6667, 0.376], ["N", 0.8333, 1.0, 0.376], ["N", 0.6667, 0.1667, 0.376], ["N", 0.8333, 0.5, 0.376], ["N", 0.0, 0.8333, 0.376], ["N", 1.0, 0.3333, 0.376], ["H", 0.3333, 1.0, 0.3535], ["H", 0.1667, 0.1667, 0.3535], ["H", 0.3333, 0.5, 0.3535], ["H", 0.5, 0.8333, 0.3535], ["H", 0.6667, 0.6667, 0.3535], ["H", 0.6667, 0.1667, 0.3535], ["H", 0.8333, 0.5, 0.3535], ["H", 0.0, 0.8333, 0.3535], ["H", 1.0, 0.3333, 0.3535], ["Ga", 0.0036, 0.5079, 0.0003], ["Ga", 0.1686, 0.8366, 0.9993], ["Ga", 0.9991, 0.0052, 0.005], ["Ga", 0.1614, 0.3363, 0.999], ["Ga", 0.3355, 0.6708, 0.0011], ["Ga", 0.3277, 0.1704, 0.999], ["Ga", 0.5024, 0.5031, 0.9987], ["Ga", 0.6662, 0.8385, 0.9973], ["Ga", 0.4995, 0.006, 0.9982], ["Ga", 0.6615, 0.3336, 0.0022], ["Ga", 0.8336, 0.672, 0.0019], ["Ga", 0.8319, 0.1755, 0.9972], ["N", 0.1691, 0.6721, 0.0152], ["N", 0.332, 0.0052, 0.0131], ["N", 0.1631, 0.1719, 0.0152], ["N", 0.3334, 0.5007, 0.0128], ["N", 0.5022, 0.8399, 0.0133], ["N", 0.494, 0.334, 0.0145], ["N", 0.6665, 0.6737, 0.014], ["N", 0.8327, 0.0078, 0.0126], ["N", 0.6671, 0.1693, 0.0143], ["N", 0.8335, 0.5032, 0.0143], ["N", 0.0024, 0.8392, 0.0139], ["N", 0.9967, 0.3374, 0.0139], ["Ga", 0.167, 0.6672, 0.0576], ["Ga", 0.3338, 0.001, 0.0565], ["Ga", 0.1675, 0.1686, 0.058], ["Ga", 0.3335, 0.4996, 0.0566], ["Ga", 0.5007, 0.8349, 0.0566], ["Ga", 0.4986, 0.3334, 0.0573], ["Ga", 0.6658, 0.6676, 0.0569], ["Ga", 0.8316, 0.0012, 0.0569], ["Ga", 0.6669, 0.1664, 0.057], ["Ga", 0.8338, 0.4998, 0.0574], ["Ga", 0.001, 0.8335, 0.0578], ["Ga", 0.9991, 0.3333, 0.0568], ["N", 0.0, 0.5, 0.0715], ["N", 0.1667, 0.8333, 0.0715], ["N", 0.0, 0.0, 0.0715], ["N", 0.1667, 0.3333, 0.0715], ["N", 0.3333, 0.6667, 0.0715], ["N", 0.3333, 0.1667, 0.0715], ["N", 0.5, 0.5, 0.0715], ["N", 0.6667, 0.8333, 0.0715], ["N", 0.5, 0.0, 0.0715], ["N", 0.6667, 0.3333, 0.0715], ["N", 0.8333, 0.6667, 0.0715], ["N", 0.8333, 0.1667, 0.0715], ["Ga", 0.0, 0.5, 0.1147], ["Ga", 0.1667, 0.8333, 0.1147], ["Ga", 0.0, 0.0, 0.1147], ["Ga", 0.1667, 0.3333, 0.1147], ["Ga", 0.3333, 0.6667, 0.1147], ["Ga", 0.3333, 0.1667, 0.1147], ["Ga", 0.5, 0.5, 0.1147], ["Ga", 0.6667, 0.8333, 0.1147], ["Ga", 0.5, 0.0, 0.1147], ["Ga", 0.6667, 0.3333, 0.1147], ["Ga", 0.8333, 0.6667, 0.1147], ["Ga", 0.8333, 0.1667, 0.1147], ["N", 0.1667, 0.6667, 0.1288], ["N", 0.3333, 1.0, 0.1288], ["N", 0.1667, 0.1667, 0.1288], ["N", 0.3333, 0.5, 0.1288], ["N", 0.5, 0.8333, 0.1288], ["N", 0.5, 0.3333, 0.1288], ["N", 0.6667, 0.6667, 0.1288], ["N", 0.8333, 1.0, 0.1288], ["N", 0.6667, 0.1667, 0.1288], ["N", 0.8333, 0.5, 0.1288], ["N", 0.0, 0.8333, 0.1288], ["N", 1.0, 0.3333, 0.1288], ["Ga", 0.1667, 0.6667, 0.172], ["Ga", 0.3333, 1.0, 0.172], ["Ga", 0.1667, 0.1667, 0.172], ["Ga", 0.3333, 0.5, 0.172], ["Ga", 0.5, 0.8333, 0.172], ["Ga", 0.5, 0.3333, 0.172], ["Ga", 0.6667, 0.6667, 0.172], ["Ga", 0.8333, 1.0, 0.172], ["Ga", 0.6667, 0.1667, 0.172], ["Ga", 0.8333, 0.5, 0.172], ["Ga", 0.0, 0.8333, 0.172], ["Ga", 1.0, 0.3333, 0.172], ["N", 0.0, 0.5, 0.1862], ["N", 0.1667, 0.8333, 0.1862], ["N", 0.0, 0.0, 0.1862], ["N", 0.1667, 0.3333, 0.1862], ["N", 0.3333, 0.6667, 0.1862], ["N", 0.3333, 0.1667, 0.1862], ["N", 0.5, 0.5, 0.1862], ["N", 0.6667, 0.8333, 0.1862], ["N", 0.5, 0.0, 0.1862], ["N", 0.6667, 0.3333, 0.1862], ["N", 0.8333, 0.6667, 0.1862], ["N", 0.8333, 0.1667, 0.1862], ["Ga", 0.0, 0.5, 0.2294], ["Ga", 0.1667, 0.8333, 0.2294], ["Ga", 0.0, 0.0, 0.2294], ["Ga", 0.1667, 0.3333, 0.2294], ["Ga", 0.3333, 0.6667, 0.2294], ["Ga", 0.3333, 0.1667, 0.2294], ["Ga", 0.5, 0.5, 0.2294], ["Ga", 0.6667, 0.8333, 0.2294], ["Ga", 0.5, 0.0, 0.2294], ["Ga", 0.6667, 0.3333, 0.2294], ["Ga", 0.8333, 0.6667, 0.2294], ["Ga", 0.8333, 0.1667, 0.2294], ["N", 0.1667, 0.6667, 0.2435], ["N", 0.3333, 1.0, 0.2435], ["N", 0.1667, 0.1667, 0.2435], ["N", 0.3333, 0.5, 0.2435], ["N", 0.5, 0.8333, 0.2435], ["N", 0.5, 0.3333, 0.2435], ["N", 0.6667, 0.6667, 0.2435], ["N", 0.8333, 1.0, 0.2435], ["N", 0.6667, 0.1667, 0.2435], ["N", 0.8333, 0.5, 0.2435], ["N", 0.0, 0.8333, 0.2435], ["N", 1.0, 0.3333, 0.2435], ["H", 0.3333, 1.0, 0.266], ["H", 0.1667, 0.1667, 0.266], ["H", 0.3333, 0.5, 0.266], ["H", 0.5, 0.8333, 0.266], ["H", 0.6667, 0.6667, 0.266], ["H", 0.6667, 0.1667, 0.266], ["H", 0.8333, 0.5, 0.266], ["H", 0.0, 0.8333, 0.266], ["H", 1.0, 0.3333, 0.266], ["O", 0.1383, 0.5456, 0.9071], ["O", 0.0943, 0.2906, 0.9059], ["O", 0.0155, 0.4769, 0.6614], ["O", 0.6272, 0.7845, 0.8951], ["O", 0.5649, 0.5277, 0.7094], ["O", 0.3748, 0.6898, 0.7882], ["O", 0.1677, 0.8128, 0.9592], ["Zr", 0.2352, 0.7219, 0.6989], ["O", 0.9408, 0.4554, 0.7575], ["O", 0.3913, 0.4262, 0.8909], ["O", 0.3946, 0.6323, 0.868], ["O", 0.8443, 0.9768, 0.7648], ["Zr", 0.7735, 0.4381, 0.8757], ["O", 0.4456, 0.3681, 0.7964], ["O", 0.0727, 0.9999, 0.7146], ["O", 0.9991, 0.1816, 0.7099], ["O", 0.6672, 0.8152, 0.6615], ["O", 0.3461, 0.6676, 0.6627], ["O", 0.4843, 0.4824, 0.6584], ["Zr", 0.559, 0.483, 0.7584], ["O", 0.0438, 0.5254, 0.9602], ["Zr", 0.5664, 0.5972, 0.8727], ["Zr", 0.0193, 0.1012, 0.8414], ["O", 0.5185, 0.9962, 0.6599], ["O", 0.3796, 0.4796, 0.7499], ["Zr", 0.9414, 0.3678, 0.801], ["Ta", 0.518, 0.3505, 0.682], ["O", 0.5558, 0.2423, 0.8987], ["O", 0.9557, 0.5589, 0.8058], ["Ta", 0.73, 0.8188, 0.8027], ["Zr", 0.0457, 0.0196, 0.7591], ["O", 0.1323, 0.4311, 0.781], ["Zr", 0.4122, 0.8799, 0.8054], ["O", 0.481, 0.9412, 0.7596], ["Zr", 0.6418, 0.1835, 0.9318], ["O", 0.8351, 0.2765, 0.8943], ["Zr", 0.5105, 0.667, 0.686], ["O", 0.4058, 0.2101, 0.7088], ["Ta", 0.7065, 0.5201, 0.9413], ["O", 0.8753, 0.0463, 0.8754], ["O", 0.0131, 0.6827, 0.7103], ["O", 0.8189, 0.4428, 0.9225], ["Zr", 0.6901, 0.0237, 0.7542], ["O", 0.9038, 0.9078, 0.8219], ["Zr", 0.0296, 0.6729, 0.7661], ["O", 0.2284, 0.1375, 0.9008], ["Zr", 0.2148, 0.4443, 0.8739], ["O", 0.122, 0.3132, 0.9592], ["O", 0.702, 0.4173, 0.7019], ["Zr", 0.6779, 0.1238, 0.6832], ["O", 0.1278, 0.1267, 0.8004], ["O", 0.7849, 0.3201, 0.8402], ["O", 0.9426, 0.6145, 0.866], ["Ta", 0.7652, 0.3538, 0.7387], ["O", 0.1662, 0.4951, 0.7127], ["O", 0.8242, 0.2021, 0.9555], ["O", 0.8542, 0.31, 0.7061], ["Zr", 0.7638, 0.9445, 0.9194], ["Zr", 0.9836, 0.3679, 0.9295], ["Ta", 0.3255, 0.1813, 0.8014], ["O", 0.3022, 0.9324, 0.7131], ["O", 0.6173, 0.2823, 0.6578], ["Zr", 0.2162, 0.0186, 0.6847], ["O", 0.1904, 0.8418, 0.6624], ["O", 0.5922, 0.4306, 0.8576], ["O", 0.9703, 0.0199, 0.9376], ["O", 0.7138, 0.9898, 0.7095], ["Zr", 0.1032, 0.6637, 0.8384], ["O", 0.5472, 0.5104, 0.9595], ["O", 0.1949, 0.283, 0.8507], ["O", 0.7036, 0.5823, 0.9029], ["Zr", 0.4257, 0.0824, 0.7455], ["O", 0.4163, 0.071, 0.7939], ["O", 0.8078, 0.79, 0.7097], ["O", 0.6459, 0.3354, 0.9619], ["O", 0.2009, 0.6925, 0.7451], ["O", 0.3347, 0.8261, 0.9093], ["Ta", 0.2149, 0.6984, 0.9376], ["O", 0.777, 0.2193, 0.7714], ["O", 0.4143, 0.7154, 0.7172], ["O", 0.2674, 0.1683, 0.9611], ["Ta", 0.2765, 0.5675, 0.7578], ["O", 0.5815, 0.3063, 0.7566], ["Ta", 0.8271, 0.634, 0.703], ["O", 0.6176, 0.1476, 0.7247], ["O", 0.1886, 0.783, 0.7991], ["O", 0.6405, 0.0226, 0.9038], ["O", 0.5681, 0.9871, 0.8463], ["O", 0.8494, 0.1488, 0.6601], ["Zr", 0.4041, 0.2578, 0.8765], ["O", 0.3125, 0.7999, 0.8471], ["O", 0.1025, 0.4835, 0.8416], ["O", 0.6881, 0.8684, 0.9577], ["Zr", 0.8927, 0.9895, 0.6916], ["O", 0.3408, 0.1873, 0.6577], ["O", 0.632, 0.7095, 0.8347], ["Zr", 0.7621, 0.1406, 0.8593], ["O", 0.8176, 0.6339, 0.6616], ["O", 0.515, 0.0432, 0.959], ["Ta", 0.1451, 0.1751, 0.9328], ["O", 0.2684, 0.119, 0.7594], ["O", 0.9112, 0.1844, 0.8251], ["Ta", 0.0408, 0.351, 0.6881], ["O", 0.6319, 0.9166, 0.7967], ["O", 0.9981, 0.8337, 0.7673], ["O", 0.1529, 0.3263, 0.6601], ["O", 0.3245, 0.1325, 0.8416], ["O", 0.79, 0.5532, 0.7461], ["O", 0.6707, 0.671, 0.7762], ["Zr", 0.4688, 0.8392, 0.8785], ["O", 0.8444, 0.6683, 0.9614], ["O", 0.0263, 0.9925, 0.6594], ["O", 0.34, 0.6781, 0.9604]]}, "definitions": "The barrier for holes is the channel's valence edge less the insulator's, and that for electrons is the insulator's conduction edge less the channel's. By our own rule, the glass's valence edge passes over one filled level for every 20 anions, which in oxides usually puts it 0.2 to 0.7 eV under the highest, and with nitrogen can put it further. Its conduction edge passes over up to as many empty levels that are spread over fewer than ten atoms.", "run_times": ["r²SCAN and HSE06 on the channel's crystal (4 atoms): 11 s on 16 vCPUs (Intel Xeon).", "melt, quench and vibrations of the glass with PET-MAD, 6 runs (104 atoms): 2,234 to 3,612 s each on 4 vCPUs (AMD EPYC).", "r²SCAN relaxation of the glass in the DFT code, 6 runs (104 atoms): 154 to 640 s each on 16 vCPUs (AMD EPYC, Intel Xeon).", "levels of the glass in the DFT code, once with HSE06 and twice with dielectric-dependent PBE0, 6 runs (104 atoms): 223 to 588 s each on 16 vCPUs (AMD EPYC, Intel Xeon).", "melt and quench of the insulator on the channel with PET-MAD, 10 runs (281 atoms): 701 to 3,771 s each on 16 vCPUs (AMD EPYC, Intel Xeon).", "r²SCAN relaxation of the stack in the DFT code, 10 runs (371 atoms): 381 to 808 s each on 16 vCPUs (Intel Xeon)."]}